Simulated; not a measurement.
{"formula": "Pd4ZnAl", "space_group": "Pnma", "property": "Bader charges", "method": {"name": "r²SCAN, with Bader's analysis of the density", "program": "our DFT code", "known_error": "In our tests on over 100 crystals, our DFT code's and VASP's mean charges of an element differed by 0.01 e in the median, and by about 0.3 e at most, in perchlorates, where our DFT code's match a calculation with all the electrons."}, "notes": ["Sites are numbered by element in the order of the structure's list, and are given only where an element's atoms differ by 0.05 e or more.", "A Bader charge is not an oxidation state: in a salt it's usually smaller, and in an alloy it also counts how the atoms share the space.", "Our own script averages the atoms' charges, and gives any maximum of the density on a bond between two like atoms of a non-metal or metalloid to those atoms.", "Electrons between the atoms, as in an electride, count as an atom's unless the density has a maximum there."], "structure": {"cell": {"a": 7.084, "b": 2.884, "c": 16.937}, "sites": [["Pd", "4c", 0.0204, 0.25, 0.2116], ["Pd", "4c", 0.0352, 0.25, 0.9281], ["Pd", "4c", 0.1072, 0.25, 0.4376], ["Pd", "4c", 0.1561, 0.25, 0.6627], ["Zn", "4c", 0.2869, 0.25, 0.8121], ["Al", "4c", 0.2505, 0.25, 0.0483]], "relaxed_in": "r²SCAN", "starting_structure": "a calculated one from the Alexandria database"}, "values": {"mean_charges_e": {"Pd": -0.61, "Zn": 0.47, "Al": 1.98}, "charges_of_unlike_sites_e": {"Pd1": -0.27, "Pd2": -0.78, "Pd3": -0.75, "Pd4": -0.65}, "mean_basin_volumes_Å3": {"Pd": 17.4, "Zn": 11.4, "Al": 5.6}}, "ground_state": {"method": "r²SCAN", "program": "our DFT code", "energy_above_hull_meV_per_atom": 37, "magnetic_order": "none"}, "run_times": {"this_property": ["Our DFT code, r²SCAN single point with Bader charges (24 atoms, 240 k-points): 73 s on 16 vCPUs (Intel Xeon)."]}}